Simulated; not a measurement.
{"material": "CaAg on Si(110)", "family": "metallic compounds on silicon and germanium", "design": {"semiconductor": "Si", "face": "(110)", "contact": "CaAg"}, "name": "CaAg on Si(110)", "semiconductor": "Si", "semiconductor_face": "(110)", "contact": "CaAg", "contact_structure": "relaxed from COD 1509163", "contact_space_group": "Cmcm", "spin": "none, so any magnetic order is left out", "terminating_element": null, "segregated_element": null, "method": "Periodic cells of alternating semiconductor and contact, each with two interfaces and its own orientation of the contact, which takes the strain. The learned potential PET-MAD chose each cell's endings and arrangement. Our DFT code then relaxed all but the semiconductor's middle in r²SCAN (PAW, 480 eV). A barrier joins r²SCAN's Fermi level to the bulk's HSE06 band edges through the electrostatic potential in that middle, with spin–orbit coupling in the valence edge. It and the interface energy are means of the cell's two interfaces. The interface energy is against the bulk semiconductor and the strained contact, whose strain energy is the learned potential's, at the chemical potentials given, which are in the middle of any range that is left free, and against the pure element for any added atoms. That with no reservoir has each cell at the potentials that favour it least, of those that the two crystals allow. A relaxation has settled once its forces are under 0.12 eV/Å and the next step promises under 0.03 eV, or once they are under 0.35 eV/Å and two steps have gained under 0.03 eV.", "check_against_measurements": {"summary": "This method failed its comparison with measurements on such contacts. Against published barriers of 12 compound contacts on Si and Ge, half of them sputtered nitrides and most with one reading, it was 0.30 eV off (root mean square). The difference between two contacts was 0.36 eV off, which is worse than the 0.26 eV of predicting none, and had the right sign in only 7 of 18 pairs that differ by 0.2 eV or more. Three of the nitrides, including the worst miss, had an amorphous layer at the interface, which the calculation lacks, but it fails without them too. SiGe and interface energies are unchecked. So these values are this method's, and aren't known to be a real contact's.", "properties": {}}, "notes": ["every interface is clean and at 0 K; the search lets the outer 3 to 4 Å of each crystal mix, which for a reactive metal can take up most or all of the contact, as that may be only 11 Å thick", "the search is short and can miss the lowest arrangement, and the barriers have no image lowering or band bending", "the k-mesh is shifted to leave out the zone's centre, so states at a band's very edge aren't sampled; a negative barrier means that the Fermi level lies in the band, and its size is rough", "VASP supplied the band edges' small steps from the k-mesh to the true extrema, and the spin–orbit shift"], "caution": "Some of these results are doubtful; see the notes after them.", "electron_barrier_eV": 0.57, "hole_barrier_eV": 0.55, "hse06_band_gap_eV": 1.12, "interface_energy_J_per_m2": 0.23, "interface_energy_with_no_reservoir_J_per_m2": 0.4, "values_are": "means over the cells", "cells_without_a_result": 0, "barrier_standard_error_eV": 0.22, "barrier_standard_error_is": "from the difference between a cell's two interfaces", "chemical_potentials_against_the_elements_eV": {"Si": 0.0, "Ca": -0.31, "Ag": -0.31}, "cells": [{"contact_face": "(110)", "contact_strains_percent": [4.5, -3.8], "area_angstrom2": 83.7, "formula": "Ag18Ca26Si103", "electron_barrier_eV": 0.56, "hole_barrier_eV": 0.56, "interface_energy_J_per_m2": 0.16, "rough_electron_barriers_at_the_semiconductors_upper_and_lower_faces_from_the_field_in_its_middle_eV": [0.18, 0.95], "k_mesh": [4, 4, 1], "largest_force_eV_per_angstrom": 0.051, "relaxation_settled": true, "thickest_mixed_layer_angstrom": 1.1, "contact_atoms": 44, "contact_atoms_over_3.6_angstrom_from_the_semiconductors": 30, "structure_from_the_learned_potential": {"lattice_angstrom": [[7.693, 0.0, 0.0], [0.0, 10.879, 0.0], [-3.549, 1.184, 39.491]], "species": ["Ag", "Ag", "Ag", "Ag", "Ag", "Ag", "Ca", "Ca", "Ca", "Ca", "Ca", "Ca", "Si", "Si", "Si", "Si", "Si", "Si", "Si", "Si", "Si", "Si", "Si", "Si", "Si", "Si", "Si", "Si", "Si", "Si", "Si", "Si", "Si", "Si", "Si", "Si", "Si", "Si", "Si", "Si", "Si", "Si", "Si", "Si", "Si", "Si", "Si", "Si", "Si", "Si", "Si", "Si", "Si", "Si", "Si", "Si", "Si", "Si", "Si", "Si", "Si", "Si", "Si", "Si", "Si", "Si", "Si", "Si", "Si", "Si", "Si", "Si", "Si", "Si", "Si", "Si", "Si", "Si", "Si", "Si", "Si", "Si", "Si", "Si", "Si", "Si", "Si", "Si", "Si", "Si", "Si", "Si", "Si", "Si", "Si", "Si", "Si", "Si", "Si", "Si", "Si", "Si", "Si", "Si", "Si", "Si", "Si", "Si", "Ca", "Si", "Si", "Si", "Si", "Si", "Si", "Si", "Ca", "Ca", "Ca", "Ca", "Ca", "Ca", "Ca", "Ag", "Ag", "Ag", "Ag", "Ag", "Ag", "Ca", "Ca", "Ca", "Ca", "Ca", "Ca", "Ag", "Ag", "Ag", "Ag", "Ag", "Ag", "Ca", "Ca", "Ca", "Ca", "Ca", "Ca"], "cartesian_positions_angstrom": [[4.92, 4.258, -16.144], [7.555, 0.576, -16.061], [2.174, 7.769, -15.935], [4.903, 1.315, -15.884], [7.282, 8.748, -15.505], [2.157, 5.008, -15.56], [7.459, 3.109, -14.271], [1.973, 10.353, -13.87], [3.596, 2.865, -13.854], [4.048, 6.663, -13.547], [5.903, 10.779, -13.303], [0.21, 6.668, -13.277], [5.7, 2.716, -11.657], [1.817, 2.673, -11.626], [3.897, 9.571, -11.588], [5.837, 8.134, -11.588], [7.626, 4.142, -11.574], [2.077, 8.093, -11.562], [0.145, 9.485, -11.558], [3.773, 4.199, -11.507], [5.778, 1.371, -9.703], [1.92, 1.368, -9.671], [0.014, 10.865, -9.649], [3.856, 10.888, -9.639], [5.781, 6.834, -9.625], [7.691, 5.45, -9.625], [1.94, 6.804, -9.606], [3.861, 5.458, -9.563], [5.791, 2.705, -7.735], [1.933, 2.713, -7.724], [3.846, 9.536, -7.705], [7.689, 9.537, -7.698], [5.77, 8.174, -7.691], [1.918, 8.175, -7.692], [0.013, 4.082, -7.704], [3.866, 4.065, -7.678], [5.773, 6.801, -5.771], [5.776, 1.367, -5.783], [1.926, 6.801, -5.771], [1.926, 1.368, -5.779], [0.003, 0.006, -5.768], [0.003, 5.437, -5.773], [3.849, 0.006, -5.771], [3.851, 5.437, -5.764], [0.0, 9.519, -3.846], [0.0, 4.08, -3.846], [3.846, 9.519, -3.846], [3.846, 4.08, -3.846], [1.923, 2.72, -3.846], [1.923, 8.159, -3.846], [5.77, 2.72, -3.846], [5.77, 8.159, -3.846], [1.923, 1.36, -1.923], [1.923, 6.8, -1.923], [5.77, 1.36, -1.923], [5.77, 6.8, -1.923], [3.846, 5.44, -1.923], [3.846, 0.0, -1.923], [0.0, 5.44, -1.923], [0.0, 0.0, -1.923], [3.846, 4.08, 0.0], [3.846, 9.519, 0.0], [0.0, 4.08, 0.0], [0.0, 9.519, 0.0], [5.77, 8.159, 0.0], [5.77, 2.72, 0.0], [1.923, 8.159, 0.0], [1.923, 2.72, 0.0], [5.77, 6.8, 1.923], [5.77, 1.36, 1.923], [1.923, 6.8, 1.923], [1.923, 1.36, 1.923], [0.0, 0.0, 1.923], [0.0, 5.44, 1.923], [3.846, 0.0, 1.923], [3.846, 5.44, 1.923], [0.0, 9.519, 3.846], [0.0, 4.08, 3.846], [3.846, 9.519, 3.846], [3.846, 4.08, 3.846], [1.923, 2.72, 3.846], [1.923, 8.159, 3.846], [5.77, 2.72, 3.846], [5.77, 8.159, 3.846], [1.927, 1.346, 5.766], [1.928, 6.818, 5.79], [5.749, 1.319, 5.747], [5.771, 6.817, 5.778], [3.85, 5.46, 5.771], [3.828, -0.032, 5.762], [0.001, 5.465, 5.751], [-0.002, -0.014, 5.789], [-0.011, 4.013, 7.585], [5.754, 2.721, 7.618], [1.939, 2.733, 7.664], [3.843, 9.521, 7.716], [3.849, 4.107, 7.693], [5.781, 8.155, 7.728], [-0.004, 9.543, 7.755], [1.889, 8.142, 7.762], [3.864, 0.077, 9.587], [7.619, 5.166, 9.584], [5.797, 1.475, 9.583], [1.726, 6.605, 9.604], [5.862, 6.726, 9.624], [1.981, 1.45, 9.615], [0.066, 0.076, 9.668], [3.827, 5.402, 9.688], [3.632, 8.295, 10.679], [5.793, 2.77, 11.634], [0.134, 4.069, 11.66], [2.09, 2.629, 11.657], [6.433, 7.948, 11.682], [0.366, 9.76, 11.719], [3.856, 4.186, 11.704], [1.054, 7.453, 11.829], [5.379, 10.805, 12.002], [5.819, 5.566, 13.431], [0.179, 1.67, 13.616], [2.527, 9.23, 13.861], [1.856, 5.392, 14.004], [3.959, 2.173, 14.298], [6.571, 8.97, 14.664], [4.042, 7.238, 15.687], [6.608, 3.612, 15.727], [1.318, 10.922, 15.946], [6.316, 0.831, 16.164], [3.99, 4.525, 16.257], [1.344, 8.012, 16.331], [6.558, 6.276, 17.35], [1.432, 2.759, 17.34], [3.916, 9.959, 17.323], [5.253, 2.648, 18.46], [0.013, 9.929, 18.514], [2.671, 6.303, 18.479], [2.652, 0.851, 19.552], [5.184, 8.13, 19.546], [0.117, 4.486, 19.563], [2.533, 8.971, 20.132], [5.161, 5.359, 20.113], [0.056, 1.701, 20.178], [-0.035, 7.173, 21.225], [2.667, 3.561, 21.126], [5.124, 10.768, 21.253], [6.412, 3.491, 22.268], [1.172, 10.629, 22.412], [3.795, 7.186, 22.351]]}, "structure_relaxed_in_r2scan": {"lattice_angstrom": [[7.693, 0.0, 0.0], [0.0, 10.879, 0.0], [-3.585, 1.181, 39.483]], "species": ["Ag", "Ag", "Ag", "Ag", "Ag", "Ag", "Ca", "Ca", "Ca", "Ca", "Ca", "Ca", "Si", "Si", "Si", "Si", "Si", "Si", "Si", "Si", "Si", "Si", "Si", "Si", "Si", "Si", "Si", "Si", "Si", "Si", "Si", "Si", "Si", "Si", "Si", "Si", "Si", "Si", "Si", "Si", "Si", "Si", "Si", "Si", "Si", "Si", "Si", "Si", "Si", "Si", "Si", "Si", "Si", "Si", "Si", "Si", "Si", "Si", "Si", "Si", "Si", "Si", "Si", "Si", "Si", "Si", "Si", "Si", "Si", "Si", "Si", "Si", "Si", "Si", "Si", "Si", "Si", "Si", "Si", "Si", "Si", "Si", "Si", "Si", "Si", "Si", "Si", "Si", "Si", "Si", "Si", "Si", "Si", "Si", "Si", "Si", "Si", "Si", "Si", "Si", "Si", "Si", "Si", "Si", "Si", "Si", "Si", "Si", "Ca", "Si", "Si", "Si", "Si", "Si", "Si", "Si", "Ca", "Ca", "Ca", "Ca", "Ca", "Ca", "Ca", "Ag", "Ag", "Ag", "Ag", "Ag", "Ag", "Ca", "Ca", "Ca", "Ca", "Ca", "Ca", "Ag", "Ag", "Ag", "Ag", "Ag", "Ag", "Ca", "Ca", "Ca", "Ca", "Ca", "Ca"], "cartesian_positions_angstrom": [[4.887, 4.193, -16.208], [7.54, 0.549, -16.072], [2.152, 7.747, -15.93], [4.918, 1.316, -15.897], [7.285, 8.747, -15.462], [2.165, 4.991, -15.567], [7.464, 3.095, -14.246], [1.956, 10.343, -13.814], [3.606, 2.835, -13.848], [4.028, 6.668, -13.493], [5.895, 10.821, -13.226], [0.192, 6.678, -13.22], [5.699, 2.736, -11.654], [1.811, 2.689, -11.633], [3.891, 9.554, -11.58], [5.829, 8.138, -11.593], [7.622, 4.143, -11.583], [2.07, 8.098, -11.557], [0.132, 9.469, -11.559], [3.767, 4.197, -11.526], [5.777, 1.376, -9.702], [1.914, 1.372, -9.679], [0.011, 10.867, -9.648], [3.853, 10.898, -9.639], [5.774, 6.828, -9.62], [7.685, 5.449, -9.631], [1.935, 6.799, -9.594], [3.855, 5.451, -9.571], [5.79, 2.706, -7.734], [1.928, 2.713, -7.728], [3.842, 9.539, -7.705], [7.684, 9.537, -7.698], [5.764, 8.177, -7.692], [1.915, 8.179, -7.69], [0.009, 4.082, -7.707], [3.862, 4.061, -7.683], [5.77, 6.801, -5.775], [5.775, 1.368, -5.785], [1.925, 6.801, -5.774], [1.924, 1.37, -5.784], [0.002, 0.007, -5.769], [0.002, 5.438, -5.776], [3.848, 0.009, -5.772], [3.85, 5.435, -5.77], [0.0, 9.519, -3.846], [0.0, 4.08, -3.846], [3.846, 9.519, -3.846], [3.846, 4.08, -3.846], [1.923, 2.72, -3.846], [1.923, 8.159, -3.846], [5.77, 2.72, -3.846], [5.77, 8.159, -3.846], [1.923, 1.36, -1.923], [1.923, 6.8, -1.923], [5.77, 1.36, -1.923], [5.77, 6.8, -1.923], [3.846, 5.44, -1.923], [3.846, 0.0, -1.923], [0.0, 5.44, -1.923], [0.0, 0.0, -1.923], [3.846, 4.08, 0.0], [3.846, 9.519, 0.0], [0.0, 4.08, 0.0], [0.0, 9.519, 0.0], [5.77, 8.159, 0.0], [5.77, 2.72, 0.0], [1.923, 8.159, 0.0], [1.923, 2.72, 0.0], [5.77, 6.8, 1.923], [5.77, 1.36, 1.923], [1.923, 6.8, 1.923], [1.923, 1.36, 1.923], [0.0, 0.0, 1.923], [0.0, 5.44, 1.923], [3.846, 0.0, 1.923], [3.846, 5.44, 1.923], [0.0, 9.519, 3.846], [0.0, 4.08, 3.846], [3.846, 9.519, 3.846], [3.846, 4.08, 3.846], [1.923, 2.72, 3.846], [1.923, 8.159, 3.846], [5.77, 2.72, 3.846], [5.77, 8.159, 3.846], [1.932, 1.354, 5.772], [1.932, 6.819, 5.786], [5.751, 1.324, 5.75], [5.773, 6.816, 5.778], [3.852, 5.455, 5.774], [3.832, -0.031, 5.762], [0.006, 5.463, 5.753], [0.004, -0.007, 5.786], [-0.006, 4.007, 7.583], [5.756, 2.712, 7.632], [1.947, 2.722, 7.684], [3.856, 9.542, 7.724], [3.854, 4.112, 7.702], [5.79, 8.161, 7.724], [0.001, 9.557, 7.751], [1.9, 8.154, 7.746], [3.871, 0.075, 9.616], [7.631, 5.163, 9.582], [5.804, 1.483, 9.611], [1.73, 6.615, 9.564], [5.886, 6.733, 9.616], [1.983, 1.45, 9.65], [0.07, 0.067, 9.67], [3.836, 5.409, 9.692], [3.636, 8.28, 10.7], [5.798, 2.797, 11.655], [0.137, 4.108, 11.69], [2.079, 2.66, 11.681], [6.452, 7.92, 11.705], [0.385, 9.741, 11.715], [3.841, 4.209, 11.724], [1.058, 7.403, 11.819], [5.412, 10.819, 12.034], [5.808, 5.547, 13.495], [0.196, 1.685, 13.66], [2.532, 9.25, 13.878], [1.789, 5.398, 14.132], [3.964, 2.152, 14.354], [6.575, 8.963, 14.699], [4.037, 7.244, 15.719], [6.624, 3.608, 15.738], [1.308, 10.902, 15.975], [6.316, 0.835, 16.179], [4.012, 4.53, 16.278], [1.347, 8.036, 16.35], [6.585, 6.27, 17.348], [1.441, 2.764, 17.342], [3.926, 9.985, 17.297], [5.264, 2.643, 18.474], [-0.002, 9.933, 18.539], [2.669, 6.308, 18.478], [2.644, 0.837, 19.554], [5.16, 8.119, 19.533], [0.108, 4.475, 19.575], [2.528, 8.976, 20.143], [5.161, 5.365, 20.115], [0.076, 1.704, 20.219], [-0.072, 7.169, 21.23], [2.659, 3.55, 21.125], [5.095, 10.741, 21.271], [6.368, 3.468, 22.267], [1.145, 10.61, 22.437], [3.756, 7.186, 22.354]]}}, {"contact_face": "(001)", "contact_strains_percent": [-3.7, -6.3], "area_angstrom2": 83.7, "formula": "Ag20Ca24Si103", "electron_barrier_eV": 0.58, "hole_barrier_eV": 0.54, "interface_energy_J_per_m2": 0.3, "rough_electron_barriers_at_the_semiconductors_upper_and_lower_faces_from_the_field_in_its_middle_eV": [0.79, 0.37], "k_mesh": [4, 4, 1], "largest_force_eV_per_angstrom": 0.107, "relaxation_settled": true, "thickest_mixed_layer_angstrom": 0.5, "contact_atoms": 44, "contact_atoms_over_3.6_angstrom_from_the_semiconductors": 25, "structure_from_the_learned_potential": {"lattice_angstrom": [[7.693, 0.0, 0.0], [0.0, 10.879, 0.0], [3.759, 2.628, 38.192]], "species": ["Ag", "Ag", "Ca", "Ca", "Ag", "Ag", "Ca", "Ca", "Si", "Ag", "Ca", "Ca", "Ca", "Ca", "Si", "Si", "Si", "Si", "Si", "Si", "Si", "Si", "Si", "Si", "Si", "Si", "Si", "Si", "Si", "Si", "Si", "Si", "Si", "Si", "Si", "Si", "Si", "Si", "Si", "Si", "Si", "Si", "Si", "Si", "Si", "Si", "Si", "Si", "Si", "Si", "Si", "Si", "Si", "Si", "Si", "Si", "Si", "Si", "Si", "Si", "Si", "Si", "Si", "Si", "Si", "Si", "Si", "Si", "Si", "Si", "Si", "Si", "Si", "Si", "Si", "Si", "Si", "Si", "Si", "Si", "Si", "Si", "Si", "Si", "Si", "Si", "Si", "Si", "Si", "Si", "Si", "Si", "Si", "Si", "Si", "Si", "Si", "Si", "Si", "Si", "Si", "Si", "Si", "Si", "Si", "Si", "Si", "Si", "Si", "Si", "Si", "Si", "Si", "Si", "Si", "Si", "Ca", "Ca", "Ca", "Ca", "Ag", "Ag", "Ag", "Ca", "Ag", "Ag", "Ag", "Ag", "Ca", "Ca", "Ca", "Ca", "Ca", "Ca", "Ca", "Ag", "Ag", "Ag", "Ag", "Ca", "Ca", "Ca", "Ca", "Ag", "Ag", "Ag", "Ag"], "cartesian_positions_angstrom": [[2.056, 0.333, -14.914], [5.831, 0.319, -14.88], [3.957, 8.796, -14.917], [0.098, 8.829, -14.871], [0.131, 5.766, -14.806], [3.884, 5.758, -14.795], [5.852, 3.443, -14.62], [2.009, 3.407, -14.586], [5.854, 9.539, -12.794], [2.079, 9.491, -12.603], [0.06, 0.934, -12.494], [3.951, 0.933, -12.448], [5.869, 6.578, -12.429], [1.991, 6.536, -12.32], [0.052, 4.254, -11.642], [3.906, 4.251, -11.64], [1.979, 2.882, -11.528], [5.83, 2.898, -11.528], [7.652, 8.933, -11.399], [4.172, 8.853, -11.277], [1.972, 1.251, -9.714], [0.033, 10.688, -9.682], [5.826, 1.288, -9.701], [3.93, 10.689, -9.653], [7.658, 5.615, -9.634], [5.679, 7.05, -9.609], [3.826, 5.552, -9.598], [1.914, 6.968, -9.55], [1.922, 2.681, -7.788], [7.687, 4.077, -7.803], [5.783, 2.681, -7.764], [3.854, 4.044, -7.773], [0.017, 9.537, -7.63], [3.855, 9.546, -7.604], [5.776, 8.205, -7.602], [1.936, 8.192, -7.597], [5.779, 6.76, -5.753], [5.774, 1.387, -5.781], [1.931, 6.764, -5.744], [1.918, 1.397, -5.788], [0.002, 0.04, -5.746], [0.008, 5.396, -5.81], [3.843, 0.054, -5.734], [3.852, 5.396, -5.807], [0.0, 9.519, -3.846], [0.0, 4.08, -3.846], [3.846, 9.519, -3.846], [3.846, 4.08, -3.846], [1.923, 2.72, -3.846], [1.923, 8.159, -3.846], [5.77, 2.72, -3.846], [5.77, 8.159, -3.846], [1.923, 1.36, -1.923], [1.923, 6.8, -1.923], [5.77, 1.36, -1.923], [5.77, 6.8, -1.923], [3.846, 5.44, -1.923], [3.846, 0.0, -1.923], [0.0, 5.44, -1.923], [0.0, 0.0, -1.923], [3.846, 4.08, 0.0], [3.846, 9.519, 0.0], [0.0, 4.08, 0.0], [0.0, 9.519, 0.0], [5.77, 8.159, 0.0], [5.77, 2.72, 0.0], [1.923, 8.159, 0.0], [1.923, 2.72, 0.0], [5.77, 6.8, 1.923], [5.77, 1.36, 1.923], [1.923, 6.8, 1.923], [1.923, 1.36, 1.923], [0.0, 0.0, 1.923], [0.0, 5.44, 1.923], [3.846, 0.0, 1.923], [3.846, 5.44, 1.923], [0.0, 9.519, 3.846], [0.0, 4.08, 3.846], [3.846, 9.519, 3.846], [3.846, 4.08, 3.846], [1.923, 2.72, 3.846], [1.923, 8.159, 3.846], [5.77, 2.72, 3.846], [5.77, 8.159, 3.846], [1.92, 1.356, 5.771], [1.92, 6.799, 5.774], [5.767, 1.346, 5.759], [5.767, 6.81, 5.779], [3.845, 5.446, 5.773], [3.839, -0.012, 5.772], [-0.007, 5.447, 5.773], [-0.0, -0.012, 5.773], [5.762, 2.731, 7.657], [1.914, 2.744, 7.679], [3.831, 9.5, 7.698], [0.007, 9.5, 7.699], [-0.012, 4.089, 7.702], [3.842, 4.087, 7.701], [5.765, 8.144, 7.733], [1.918, 8.12, 7.727], [5.763, 1.345, 9.544], [3.807, 0.059, 9.566], [0.022, 0.054, 9.572], [1.914, 1.451, 9.638], [5.757, 6.757, 9.662], [1.912, 6.717, 9.65], [7.669, 5.379, 9.684], [3.848, 5.376, 9.683], [3.813, 9.56, 11.437], [7.676, 9.552, 11.445], [5.764, 2.623, 11.478], [5.743, 8.244, 11.487], [1.904, 8.172, 11.482], [1.917, 2.676, 11.664], [3.881, 4.051, 11.657], [7.646, 4.052, 11.659], [1.919, 5.634, 13.353], [3.777, 0.979, 13.414], [0.08, 0.966, 13.421], [5.774, 5.997, 13.43], [3.62, 8.362, 13.65], [0.257, 8.368, 13.663], [5.791, 3.13, 13.969], [5.777, 9.071, 15.896], [3.742, 6.748, 15.97], [0.117, 6.746, 15.975], [1.936, 1.352, 16.095], [5.776, 1.302, 16.094], [1.933, 9.165, 16.096], [-0.002, 3.714, 16.284], [3.87, 3.718, 16.271], [-0.019, 0.565, 18.506], [3.885, 0.556, 18.499], [1.931, 6.067, 18.547], [5.774, 6.076, 18.475], [-0.018, 8.384, 18.483], [3.879, 8.38, 18.481], [1.947, 2.947, 18.567], [5.768, 2.971, 18.593], [0.023, 3.72, 20.943], [3.841, 3.72, 20.978], [1.93, 9.056, 20.946], [5.77, 9.092, 20.95], [-0.033, 6.747, 21.017], [3.884, 6.742, 21.018], [1.944, 1.283, 20.88], [5.77, 1.304, 20.911]]}, "structure_relaxed_in_r2scan": {"lattice_angstrom": [[7.693, 0.0, 0.0], [0.0, 10.879, 0.0], [3.784, 2.611, 38.165]], "species": ["Ag", "Ag", "Ca", "Ca", "Ag", "Ag", "Ca", "Ca", "Si", "Ag", "Ca", "Ca", "Ca", "Ca", "Si", "Si", "Si", "Si", "Si", "Si", "Si", "Si", "Si", "Si", "Si", "Si", "Si", "Si", "Si", "Si", "Si", "Si", "Si", "Si", "Si", "Si", "Si", "Si", "Si", "Si", "Si", "Si", "Si", "Si", "Si", "Si", "Si", "Si", "Si", "Si", "Si", "Si", "Si", "Si", "Si", "Si", "Si", "Si", "Si", "Si", "Si", "Si", "Si", "Si", "Si", "Si", "Si", "Si", "Si", "Si", "Si", "Si", "Si", "Si", "Si", "Si", "Si", "Si", "Si", "Si", "Si", "Si", "Si", "Si", "Si", "Si", "Si", "Si", "Si", "Si", "Si", "Si", "Si", "Si", "Si", "Si", "Si", "Si", "Si", "Si", "Si", "Si", "Si", "Si", "Si", "Si", "Si", "Si", "Si", "Si", "Si", "Si", "Si", "Si", "Si", "Si", "Ca", "Ca", "Ca", "Ca", "Ag", "Ag", "Ag", "Ca", "Ag", "Ag", "Ag", "Ag", "Ca", "Ca", "Ca", "Ca", "Ca", "Ca", "Ca", "Ag", "Ag", "Ag", "Ag", "Ca", "Ca", "Ca", "Ca", "Ag", "Ag", "Ag", "Ag"], "cartesian_positions_angstrom": [[2.01, 0.32, -14.928], [5.829, 0.338, -14.901], [3.945, 8.803, -14.904], [0.038, 8.812, -14.901], [0.125, 5.747, -14.811], [3.86, 5.738, -14.81], [5.838, 3.436, -14.63], [1.99, 3.401, -14.586], [5.826, 9.501, -12.791], [1.971, 9.506, -12.645], [0.015, 0.925, -12.466], [3.937, 0.926, -12.47], [5.835, 6.569, -12.453], [1.989, 6.552, -12.331], [0.053, 4.248, -11.654], [3.892, 4.248, -11.659], [1.971, 2.865, -11.543], [5.818, 2.897, -11.547], [7.574, 8.888, -11.345], [4.057, 8.91, -11.382], [1.959, 1.254, -9.704], [0.016, 10.687, -9.682], [5.805, 1.29, -9.7], [3.9, 10.686, -9.687], [7.718, 5.557, -9.614], [5.815, 7.016, -9.634], [3.887, 5.568, -9.622], [1.95, 6.93, -9.544], [1.942, 2.681, -7.782], [7.704, 4.062, -7.778], [5.789, 2.676, -7.762], [3.873, 4.064, -7.784], [0.024, 9.544, -7.629], [3.868, 9.541, -7.632], [5.794, 8.194, -7.631], [1.945, 8.19, -7.615], [5.78, 6.769, -5.763], [5.78, 1.385, -5.781], [1.933, 6.773, -5.752], [1.933, 1.397, -5.789], [0.012, 0.038, -5.743], [0.011, 5.402, -5.807], [3.855, 0.038, -5.744], [3.854, 5.401, -5.808], [0.0, 9.519, -3.846], [0.0, 4.08, -3.846], [3.846, 9.519, -3.846], [3.846, 4.08, -3.846], [1.923, 2.72, -3.846], [1.923, 8.159, -3.846], [5.77, 2.72, -3.846], [5.77, 8.159, -3.846], [1.923, 1.36, -1.923], [1.923, 6.8, -1.923], [5.77, 1.36, -1.923], [5.77, 6.8, -1.923], [3.846, 5.44, -1.923], [3.846, 0.0, -1.923], [0.0, 5.44, -1.923], [0.0, 0.0, -1.923], [3.846, 4.08, 0.0], [3.846, 9.519, 0.0], [0.0, 4.08, 0.0], [0.0, 9.519, 0.0], [5.77, 8.159, 0.0], [5.77, 2.72, 0.0], [1.923, 8.159, 0.0], [1.923, 2.72, 0.0], [5.77, 6.8, 1.923], [5.77, 1.36, 1.923], [1.923, 6.8, 1.923], [1.923, 1.36, 1.923], [0.0, 0.0, 1.923], [0.0, 5.44, 1.923], [3.846, 0.0, 1.923], [3.846, 5.44, 1.923], [0.0, 9.519, 3.846], [0.0, 4.08, 3.846], [3.846, 9.519, 3.846], [3.846, 4.08, 3.846], [1.923, 2.72, 3.846], [1.923, 8.159, 3.846], [5.77, 2.72, 3.846], [5.77, 8.159, 3.846], [1.922, 1.357, 5.776], [1.922, 6.799, 5.774], [5.769, 1.344, 5.759], [5.769, 6.815, 5.786], [3.85, 5.448, 5.778], [3.841, -0.014, 5.778], [-0.006, 5.449, 5.777], [0.004, -0.014, 5.778], [5.769, 2.737, 7.65], [1.92, 2.755, 7.676], [3.831, 9.496, 7.708], [0.015, 9.496, 7.71], [-0.008, 4.095, 7.708], [3.851, 4.093, 7.709], [5.769, 8.143, 7.748], [1.923, 8.109, 7.735], [5.77, 1.337, 9.524], [3.809, 0.067, 9.564], [0.035, 0.063, 9.568], [1.921, 1.463, 9.631], [5.766, 6.772, 9.69], [1.922, 6.72, 9.67], [7.674, 5.384, 9.696], [3.862, 5.382, 9.697], [3.822, 9.566, 11.445], [7.7, 9.556, 11.448], [5.773, 2.61, 11.464], [5.758, 8.259, 11.532], [1.918, 8.188, 11.504], [1.925, 2.696, 11.665], [3.907, 4.044, 11.698], [7.638, 4.046, 11.697], [1.928, 5.669, 13.308], [3.773, 1.016, 13.36], [0.091, 1.006, 13.365], [5.778, 6.008, 13.456], [3.666, 8.351, 13.645], [0.204, 8.356, 13.653], [5.789, 3.137, 13.943], [5.778, 9.09, 15.836], [3.75, 6.776, 15.973], [0.113, 6.772, 15.974], [1.943, 1.349, 16.128], [5.775, 1.335, 16.085], [1.933, 9.159, 16.01], [-0.003, 3.727, 16.238], [3.871, 3.736, 16.221], [-0.016, 0.541, 18.483], [3.886, 0.532, 18.483], [1.934, 6.08, 18.523], [5.776, 6.068, 18.477], [-0.034, 8.37, 18.459], [3.898, 8.368, 18.459], [1.949, 2.93, 18.516], [5.766, 2.939, 18.561], [0.024, 3.722, 20.929], [3.846, 3.726, 20.946], [1.928, 9.029, 20.926], [5.776, 9.071, 20.958], [-0.044, 6.738, 21.016], [3.902, 6.746, 21.015], [1.936, 1.294, 20.86], [5.778, 1.306, 20.907]]}}], "notes_on_the_results": {"notes": ["at hole barriers under 0.25 eV the Fermi level is inside r²SCAN's own valence band, whose holes may hold the barrier up", "the search could add or remove atoms at the chemical potentials given, as if from a reservoir, and the interface energy includes what that gained; had the two crystals been their only source, with pure elements left over, the same cells would give 0.40 J/m², or less if those elements reacted in turn"]}, "run_times": ["structure search with the learned potential PET-MAD, 2 runs (147 atoms): 570 to 688 s each on 16 vCPUs (AMD EPYC).", "r²SCAN relaxation in our DFT code, 2 runs (147 atoms): 129 to 155 s each on 16 vCPUs (AMD EPYC).", "r²SCAN single point in our DFT code (147 atoms): 994 s on 16 vCPUs (Intel Xeon).", "r²SCAN single point in our DFT code (147 atoms): 252 s on 16 vCPUs (AMD EPYC)."]}